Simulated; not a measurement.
{"formula": "PtS2", "space_group": "P-3m1", "property": "the band gap as a Kohn–Sham gap plus an explicit derivative discontinuity", "method": {"name": "the GLLB-SC potential, starting from the crystal as relaxed in r²SCAN+rVV10", "program": "GPAW 26.7.0", "run_in": "GLLB-SC", "in_general": "Kuisma and colleagues' potential (2010) models exact exchange, and jumps when an electron is added. It runs self-consistently on the ground state's structure, in any antiferromagnetic order, without spin–orbit coupling. Against measured gaps (Tran and Blaha's list, 2017), at measured cells, ours err by 0.35 eV without bias for 29 common s–p semiconductors. They average 0.8 eV too high for 19 wide-gap insulators, and 0.9 too low for four copper(I) compounds. GPAW gives the levels and the discontinuity, and our own scripts find the band edges. Any check in JDFTx uses pseudopotentials from an atomic solver of our own, since it can't read GPAW's files."}, "structure": {"cell": {"a": 3.552, "c": 5.127}, "sites": [["Pt", "1a", 0, 0, 0], ["S", "2d", "1/3", "2/3", 0.2391]], "relaxed_in": "r²SCAN+rVV10", "starting_structure": "a measured one from the Crystallography Open Database"}, "values": {"band_gap_in_GLLB-SC_in_eV": 0.9, "excess_of_the_least_direct_gap_over_the_band_gap_in_GLLB-SC_in_eV": 0.31}, "notes_on_the_results": {"notes": ["Band gap in GLLB-SC, by GPAW, on the structure that r²SCAN+rVV10 gave: 0.90 eV, indirect, from Γ to a point near k = (0, 0.28, 0.29). The least direct gap is 1.22 eV, at a point near k = (0, 0.26, 0.28). Here k is in the reciprocal axes of the conventional cell.", "The Kohn–Sham levels lie 0.66 eV apart, and the derivative discontinuity raises the empty ones by 0.24 eV.", "Band gap in r²SCAN+rVV10 itself, by our DFT code in the ground state: 0.78 eV, indirect, from a point near k = (0, 0.17, 0.17) to a point near k = (0, 0.28, 0.29)."]}, "run_times": {"this_calculation": ["GPAW, GLLB-SC ground state and band-edge search (3 atoms, 384 k-points): 19 s on 16 vCPUs (Intel Xeon)."]}}